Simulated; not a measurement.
{"formula": "Ca4Ta2O9", "space_group": "P2_1/c", "property": "point defect", "of": {"defect": "O vacancy", "site": ["O", "4e", 0.1979, 0.7039, 0.6293]}, "method": {"name": "HSE06 supercell at one k-point, with the atoms held where r²SCAN left them after a search in PBEsol, and corrected for its size", "program": "VASP 6.6.1, with our DFT code for the band gap and the permittivities, and pydefect 0.10.1 for the correction", "known_error": "Seven anion vacancies' levels were 0.5 eV from measured ones on average."}, "notes": ["The remaining notes are on the crystal's structure and ground state.", "In a wide-gap oxide of Ti, V, Nb, Ta, Mo or W, the gap in r²SCAN is typically 0 to 15% below the measured edge of absorption, by our tests."], "caution": "Some of these results are doubtful; see the notes after them.", "values": {"host_band_gap_eV": 5.58, "stable_charges": [2, 1, 0, -1], "transition_levels": [{"charges": "+2/+1", "above_valence_band_eV": 3.87, "below_conduction_band_eV": 1.71}, {"charges": "+1/0", "above_valence_band_eV": 4.5, "below_conduction_band_eV": 1.08}, {"charges": "0/-1", "above_valence_band_eV": 5.3, "below_conduction_band_eV": 0.28}]}, "structure": {"cell": {"a": 9.807, "b": 5.519, "c": 17.046, "beta": 124.04}, "sites": [["Ca", "2a", 0, 0, 0], ["Ca", "2d", 0.5, 0, 0.5], ["Ca", "4e", 0.0463, 0.0196, 0.395], ["Ca", "4e", 0.2855, 0.5033, 0.7709], ["Ca", "4e", 0.3773, 0.0183, 0.0715], ["Ta", "4e", 0.174, 0.5079, 0.3358], ["Ta", "4e", 0.3322, 0.5105, 0.1641], ["O", "4e", 0.0458, 0.699, 0.7498], ["O", "4e", 0.1226, 0.6154, 0.4238], ["O", "4e", 0.172, 0.1702, 0.5533], ["O", "4e", 0.1979, 0.7039, 0.6293], ["O", "4e", 0.2236, 0.0923, 0.735], ["O", "4e", 0.2638, 0.2103, 0.4038], ["O", "4e", 0.378, 0.6783, 0.3987], ["O", "4e", 0.4434, 0.6183, 0.1069], ["O", "4e", 0.48, 0.2089, 0.2176]], "relaxed_in": "r²SCAN", "starting_structure": "a calculated one from the Materials Project"}, "ground_state": {"method": "r²SCAN", "program": "our DFT code", "energy_above_hull_meV_per_atom": 0, "magnetic_order": "none"}, "notes_on_the_results": {"notes": ["Charges from +2 to −2 were calculated, in a supercell of 120 atoms whose images lie 11.0 Å apart. There, at one mean-value k-point, away from Γ, VASP relaxed twelve defect structures with PBEsol, and then, with r²SCAN, the best at each charge that the defect held. A relaxation stops, often at its first step in the second functional, once it is predicted to gain under 4 meV more in the first or 8 meV in the second, and that gain is counted. One that runs out of steps may have up to 50 meV left. The size correction (after Kumagai and Oba) uses a static permittivity of 19 to 36 by axis. Of three sites it is on the one that is lowest at a charge of +2, by 0.07 and 0.11 eV in PBEsol. Its other charges were started only there, and on another site its levels may differ. Of the nine sites that O has, only three were calculated.", "VASP then ran HSE06 on four of the defect's structures and on the perfect cell, with the atoms held. Those are the states that were stable in r²SCAN or might become so, and the hybrid hasn't tested any other charge. The valence-band top is the perfect cell's highest level, moved by r²SCAN's step from its k-point to the true top, and the gap of 5.6 eV is HSE06's by our DFT code. These values leave out spin–orbit coupling, which narrows the ground state's gap by 0.05 eV.", "As the Fermi level rises through the gap, the defect's charge goes from +2 to +1, then 0, then −1. (+2/+1) lies 3.87 eV above the valence-band top and 1.71 eV below the conduction-band bottom. (+1/0) lies 4.50 eV above the valence-band top and 1.08 eV below the conduction-band bottom. (0/−1) lies 5.30 eV above the valence-band top and 0.28 eV below the conduction-band bottom.", "Counting from the valence-band top, the study from r²SCAN's energies, in the same gap, has (+2/+1) at 3.76 eV; (+1/0) at 4.49 eV; (0/−1) at 5.22 eV.", "At a charge of +2, its nearest Ta (at first 1.92 Å away) moves about 0.25 Å outwards, and its 2 nearest Ca (at first 2.26 to 2.34 Å away) move about 0.15 Å outwards. At a charge of +1, with one unpaired electron and 43% of the atoms' spin on one Ta, its nearest Ta (at first 1.92 Å away) moves about 0.1 Å outwards, and its 2 nearest Ca (at first 2.26 to 2.34 Å away) move by under 0.05 Å on average. At a charge of 0, its nearest Ta (at first 1.92 Å away) moves by under 0.05 Å on average, and its 2 nearest Ca (at first 2.26 to 2.34 Å away) move about 0.05 Å inwards. At a charge of −1, with one unpaired electron and 74% of the atoms' spin on one Ta, its nearest Ta (at first 1.92 Å away) moves about 0.1 Å inwards, and its 2 nearest Ca (at first 2.26 to 2.34 Å away) move about 0.05 Å inwards.", "At a charge of +1, HSE06 leaves a force of 0.7 eV/Å, net of any in the perfect cell, on an atom, so that state might gain up to some tenths of an eV by relaxing.", "In the study in r²SCAN, the last electron at a charge of −1 is bound hardly more deeply, if at all, than one that traps itself in the perfect crystal, which gains 0.35 eV with its self-interaction avoided. So it may belong or pass to the host, and that charge may not be stable. In such a compound of Ta, HSE06's gap may be too wide as well as too narrow, and the levels' depths err with it."]}, "run_times": {"this_property": ["Our DFT code, r²SCAN single point (60 atoms, 16 k-points): 13 s on 16 vCPUs (AMD EPYC).", "Our DFT code, HSE06 single point with band energies (60 atoms, 8 k-points, bands at 3 k-points): 5.3 min on 32 vCPUs (AMD EPYC).", "Our DFT code, r²SCAN single point with band energies (60 atoms, 30 k-points, bands at 4 k-points): 22 s on 16 vCPUs (AMD EPYC).", "Our DFT code, r²SCAN DFPT Γ-point phonons, permittivity and Born charges with their ground state (60 atoms, 16 k-points, further k-points of its own for the field's response): 6.3 min on 16 vCPUs (AMD EPYC).", "pydefect, finite-size charge corrections, 17 runs: 2 to 4 s each on 4 vCPUs (AMD EPYC), summing to 48 s.", "Its runs, timed or not, include those on the perfect crystal, and the semilocal search for the defect's structures."]}}